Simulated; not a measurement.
{"formula": "BaIrO3", "space_group": "C2/c", "property": "optical response and colour of a metal", "method": {"name": "r²SCAN", "program": "dft", "known_error": "In our tests on 21 metals, its reflectance near 633 nm missed the measured one by 4 percentage points in the median, but by 19 to 28 in copper, TiN and AuAl₂, and in an earlier test by 38 in VN."}, "notes": ["The spectrum is that of independent particles, without local fields or spin–orbit coupling. The free electrons' damping isn't calculated, but taken as 0.1 eV. The transitions between bands are smeared by 0.1 eV, and their lifetimes, which would smooth peaks and dips, are left out.", "A reflectance is a flat surface's at normal incidence, and the colour is that of its mirror reflection in daylight. They and ε are means over polarisations. The film is free-standing and has that mean ε, and the sunlight is AM1.5G. The sphere is far smaller than the wavelength, and a value for a range is a mean over photon energy.", "These are the figures of the magnetic order that is given, and can change much with that order. The plasma energy and colour can be far off if the moments are false.", "The lowest plasmon is taken as the first energy at which ε₁ rises through zero with an ε₂ under 2, or under 5 if that zero is sharp. The strongest peak of energy loss can lie far higher.", "The remaining notes are on the crystal's structure and ground state.", "The measured crystal that matches it was made under high pressure, and may be only metastable at normal pressure.", "A real form can lie above another if it is made at high pressure or temperature. DFT can also misrank two forms, as r²SCAN puts rutile above anatase, and hcp Co above bcc.", "Without a U, r²SCAN can turn an insulating oxide or halide with moments into a metal.", "The magnetic orders were compared without spin–orbit coupling, which is strong on Ir, and can change which is lowest.", "r²SCAN can give a metal moments that are too large, or that the real one lacks, and can choose the wrong order."], "caution": "The crystal's structure or ground state is in some doubt; see the notes after the results.", "structure": {"cell": {"a": 5.759, "b": 9.905, "c": 14.414, "beta": 91.91}, "sites": [["Ba", "4e", 0, 0.0038, 0.25], ["Ba", "8f", 0.0097, 0.3336, 0.5937], ["Ir", "4a", 0, 0, 0], ["Ir", "8f", 0.0102, 0.3349, 0.1546], ["O", "4e", 0, 0.4858, 0.25], ["O", "8f", 0.0459, 0.1548, 0.0874], ["O", "8f", 0.2021, 0.0892, 0.9079], ["O", "8f", 0.2196, 0.4097, 0.4429], ["O", "8f", 0.2765, 0.2367, 0.7425]], "relaxed_in": "r²SCAN", "starting_structure": "a measured one from the Crystallography Open Database"}, "values": {"unscreened_plasma_energy_of_free_electrons_eV": 1.08, "least_unscreened_plasma_energy_over_polarisations_eV": 0.82, "polarisation_of_plasmon_and_onset": "in the direction in which the crystal conducts best", "lowest_plasmon_eV": 1.24, "interband_onset_eV": null, "width_of_clear_window_above_plasmon_eV": 0.0, "reflectance_percent": {"450 nm": 19, "550 nm": 21, "633 nm": 20, "650 nm": 20}, "permittivity_at_633_nm": {"ε1": 5.6, "ε2": 3.1}, "interband_ε2": {"0.5 eV": 20, "0.75 eV": 11, "1 eV": 5.6, "1.25 eV": 2.4, "1.5 eV": 1.2, "2 eV": 3.2, "3 eV": 3.6, "5 eV": 3.6}, "colour_CIELAB": {"L*": 52, "a*": -1, "b*": 1, "C*": 2}, "sunlight_absorbed_by_an_opaque_piece_percent": 75, "daylight_through_a_10_nm_film_percent": 68, "width_of_hyperbolic_range_eV": 0.0, "absorption_of_a_small_sphere_in_water_um2_per_um3": {"400 to 700 nm": 9.7, "700 to 1350 nm": 11}, "mean_interband_ε2_from_800_to_2500_nm": 6.9}, "ground_state": {"method": "r²SCAN", "program": "dft", "energy_above_hull_meV_per_atom": 36, "magnetic_order": "ferromagnetic"}, "notes_on_the_results": {"notes": ["The free electrons' plasma energy is 1.08 eV (1.4 at 23° from c, 0.9 at 21° from a and 0.8 along b). The plasmon is given for light polarised in the direction in which the crystal conducts best. With the transitions between bands, the lowest plasmon lies at 1.24 eV, where that polarisation's ε₁ rises through zero and ε₂, with the free electrons' part, is 1.5.", "Up to 8 eV, the mean ε₂ of the transitions between bands has local peaks of 4.1 at 3.3 eV and 6.2 at 6.7 eV. For light polarised in the direction in which the crystal conducts best, the ε₂ of the transitions between bands is already over 1 at 0.3 eV, the lowest energy that is looked at, so no onset is given. It is over 1 at the plasmon, so no clear window, in which it would stay under 1, opens there.", "At 633 nm, depending on the polarisation, the reflectance runs from 19 to 21%, a contrast of 3 points by the unrounded values.", "Between 0.5 and 5 eV, a small sphere of it in water absorbs with its most prominent peak at 1.07 eV, where its cross-section for each volume is 25 μm² per μm³ and ε is −2.7 + 2.5i for the polarisation that absorbs most. The sphere's plasmon needs ε₁ near −3.5 and a small ε₂.", "From 0.34 eV to 0.82 eV, ε₁ is negative for one polarisation and positive for another, and that is the widest of several such stretches. But to count as hyperbolic it has to be larger in size than ε₂ in both, and no such range is 0.05 eV wide. Within that stretch it comes nearest at 0.48 eV, where ε is −30 + 30i at 25° from c and 4.8 + 19i at 23° from a.", "The remaining notes are on the crystal's structure and ground state.", "The crystal lies 36 meV per atom above another structure of this formula, one from our own calculations in space group Pnma.", "Spin–orbit coupling takes the ground state's density of states at the Fermi level from 0.40 to 0.49 per eV per atom.", "Spin–orbit coupling takes the ground state's largest spin moment from 0.64 to 0.29 μB."]}, "run_times": {"this_property": ["r²SCAN single point with independent-particle optics (30 atoms, 256 k-points, 187 empty bands, spin-polarised): 9.7 h on 16 vCPUs (AMD EPYC)."]}}